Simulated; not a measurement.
{"material": "amorphous SiO₂/largely crystalline HfO₂ with an oxide layer of 75% Gd and 25% Mg", "family": "dipole layers between amorphous silica and largely crystalline hafnia", "design": {"dopant": "Gd", "codopant": "Mg", "share": 25}, "added_cations_1e14_per_cm2": {"Gd": 5.44, "Mg": 1.81}, "method": "Learned potentials made this structure. NEP89 quenched the two films, and PET-MAD relaxed them, and then, with every mass set to 25 u, melted the middle of the stack at 5000 K, held it at 3200 K for 4.5 ps, cooled it to 1400 K in 9 ps and then to 100 K, and relaxed it. r²SCAN in VASP at 420 eV (PAW, Γ point, dipole correction) then relaxed it for up to 12 steps, towards 0.12 eV/Å. Atoms tagged 0 stayed where the potentials put them, and those tagged 2 moved as one body. A threshold shift is the vacuum step of a blank, which is the same stack with a layer of HfO₂, less this stack's. The learned potential is poor for open 4f shells, so it melted Y in place of Gd, and only the DFT relaxation tells the two apart. There Gd is trivalent, with its 4f electrons held in the core, so their levels are left out of the gap. Our DFT code has no PAW file of Eu, Gd or Yb with 4f in the core, so VASP calculated these cells. The undoped ones are our DFT code's.", "check_against_measurements": "This method missed its check: for six elements, differences between mean shifts were 0.32 V off, where 0.25 was allowed and predicting no change gives 0.44. That supports a large change's direction, and not its size. The other quantities are unchecked. Measured with Gd alone, in other stacks: about −0.35 V from a cap of unknown dose, though +0.11 V without the gate's silicon overlayer (Caraveo-Frescas et al., Applied Physics Letters, 2012).", "limits": "There is no silicon channel, gate metal or fixed charge, and the layer was put at the interface by hand. The potentials have no explicit long-range electrostatics. PET-MAD's energies favour large dipoles more than r²SCAN's do, so it probably exaggerates differences between layers. The slab's free faces can set its gap. The melt's height is fixed by an assumed volume for each oxide, which the added thickness mostly repeats.", "note": "This is one small glass. Its step scatters from glass to glass by 0.6 to 1.2 V, depending on the layer, so only the mean of many is a prediction. A state's shares are of its weight inside VASP's PAW spheres, and another division would give other shares.", "zero_of_the_shifts": "The blank only adds HfO₂ to HfO₂, which should shift nothing, yet its vacuum step lies 0.26 ± 0.05 V from that of the stack with no layer, for an unknown cause. So the zero of these shifts is unsure by about that much, and those from the blank were mostly more negative than the measured ones.", "threshold_shift_of_all_cells_V": {"mean": -0.456, "standard_error": 0.075, "cells": 126, "mean_from_the_stack_with_no_layer": -0.186}, "r2SCAN": {"vacuum_step_hafnia_less_silica_eV": -1.02, "slab_gap_eV": 4.531, "highest_filled_state_shares": {"O": 0.94, "Si": 0.0, "Hf": 0.05, "Gd": 0.01, "Mg": 0.0}, "lowest_empty_state_shares": {"O": 0.14, "Si": 0.0, "Hf": 0.85, "Gd": 0.01, "Mg": 0.0}, "threshold_shift_V": -0.402, "largest_force_left_eV_per_angstrom": 0.468, "dopants": {"Gd": {"effective_coordination_number": 5.33, "oxygen_bond_angstrom": 2.3, "share_of_its_oxygens_on_Si": 0.32, "share_of_its_oxygens_on_Hf": 0.79}, "Mg": {"effective_coordination_number": 3.6, "oxygen_bond_angstrom": 2.026, "share_of_its_oxygens_on_Si": 1.0, "share_of_its_oxygens_on_Hf": 0.0}}, "Si_O_Si_bridges": 40, "oxygens_on_one_Si": 16, "O_O_bonds": 0}, "structure_from_the_learned_potentials": {"cell_angstrom": [10.5, 10.5, 29.0], "elements": "O O Si O O O O O O Si Si O Si Si Si O O O Si O O O Si O O O Si Si O O Si O O O Si O Si O O Si O O O O O Si O Si O Si Si O O Si Si Si O O O O O Si O O O O Si Si O O O O Hf Hf O Hf O O Hf O Hf O O Hf Hf O Hf O Hf O O O O O O Hf O O O O O Hf O Hf O O Hf Hf O O Hf O O O O O O O O O Hf O O O O Hf O O Hf Hf Hf O O Hf O Hf Hf O O O O O Hf O Gd Gd O O Gd O O O Gd O Gd O O O Gd O Mg O Mg", "tags": "1000010001111101010001000001111010010001110111011001110010010001001010101112121211112221212222111111221111212121222121221211221211112222222211221111111111111111111", "positions_angstrom": [[5.785, 9.98, 12.021], [2.27, 1.735, 8.492], [4.449, 5.534, 6.294], [8.019, 7.15, 5.301], [8.524, 3.012, 6.526], [0.55, 4.589, 10.55], [5.318, 6.712, 5.553], [0.569, 9.319, 8.742], [6.514, 10.289, 7.792], [3.114, 0.803, 9.553], [3.67, 4.65, 11.204], [6.058, 8.456, 9.974], [2.023, 2.024, 14.898], [2.837, 1.828, 12.109], [6.81, 8.898, 8.609], [8.863, 8.433, 17.715], [5.598, 1.404, 5.929], [8.377, 8.972, 9.257], [6.651, 0.181, 6.194], [6.735, 7.722, 7.499], [9.37, 0.597, 7.945], [5.454, 7.353, 12.452], [8.494, 4.187, 7.638], [1.124, 5.967, 8.417], [9.398, 8.479, 6.992], [2.342, 7.92, 7.27], [1.857, 1.486, 6.904], [9.515, 4.2, 10.251], [4.68, 1.035, 9.99], [4.173, 5.078, 12.689], [8.351, 9.546, 16.601], [7.057, 4.287, 8.339], [8.541, 5.463, 10.561], [2.818, 5.676, 6.2], [5.484, 4.293, 8.684], [0.639, 1.462, 15.613], [4.62, 2.615, 6.426], [8.17, 0.663, 5.757], [8.886, 5.684, 7.222], [6.281, 8.465, 11.63], [5.568, 6.032, 14.999], [6.796, 1.823, 11.31], [1.88, 10.378, 6.672], [5.037, 4.387, 10.267], [2.795, 5.823, 10.528], [1.218, 5.992, 10.072], [4.791, 5.529, 7.889], [6.939, 2.325, 14.83], [7.851, 8.349, 12.118], [1.972, 9.331, 7.905], [1.638, 6.504, 6.95], [8.854, 0.76, 12.696], [1.988, 1.393, 13.406], [8.192, 2.068, 12.154], [9.27, 1.555, 6.622], [6.573, 7.714, 5.879], [0.477, 7.236, 10.708], [0.367, 1.914, 6.345], [4.869, 4.063, 5.694], [9.373, 9.651, 15.373], [4.868, 2.918, 8.028], [9.285, 6.987, 6.34], [3.149, 9.836, 8.897], [9.136, 2.972, 11.241], [9.59, 3.572, 8.666], [6.321, 9.27, 5.407], [5.446, 0.962, 11.431], [9.541, 9.507, 8.248], [2.809, 3.292, 11.424], [3.066, 2.214, 6.107], [4.406, 1.583, 12.515], [0.346, 6.641, 5.949], [4.868, 9.715, 19.456], [8.55, 9.706, 19.604], [1.472, 6.489, 14.495], [3.203, 0.755, 22.161], [6.526, 0.758, 14.672], [8.452, 9.847, 21.683], [5.016, 4.415, 19.574], [6.701, 7.442, 23.696], [10.205, 6.934, 18.447], [6.894, 8.98, 16.176], [10.244, 4.29, 16.231], [6.908, 1.945, 18.376], [10.202, 6.003, 22.173], [3.198, 4.629, 23.646], [8.456, 3.338, 23.269], [8.456, 5.904, 18.059], [4.954, 8.59, 23.267], [6.657, 5.798, 20.039], [1.454, 7.119, 21.88], [4.951, 1.874, 21.876], [4.953, 7.121, 21.878], [3.2, 9.879, 23.629], [8.282, 0.299, 17.708], [8.259, 4.602, 19.623], [5.662, 3.419, 17.719], [1.031, 2.569, 18.216], [3.072, 3.753, 17.022], [10.146, 5.524, 19.998], [10.201, 7.441, 23.695], [3.203, 6.002, 22.173], [1.349, 5.78, 17.938], [9.913, 2.558, 16.9], [6.826, 0.591, 19.963], [10.206, 0.385, 19.996], [6.702, 6.005, 22.17], [3.178, 7.024, 18.214], [10.206, 2.188, 23.689], [5.69, 3.385, 14.916], [8.453, 8.593, 23.268], [6.677, 3.232, 19.948], [8.458, 4.597, 21.69], [1.457, 1.873, 21.871], [1.448, 9.845, 21.682], [10.198, 8.335, 19.867], [6.705, 9.885, 23.639], [3.272, 5.759, 19.91], [4.958, 9.846, 21.683], [10.207, 4.631, 23.647], [1.442, 9.665, 19.533], [3.202, 2.185, 23.696], [5.029, 0.722, 17.938], [3.317, 6.209, 16.209], [4.948, 4.595, 21.69], [4.952, 3.338, 23.271], [4.635, 8.516, 17.702], [6.703, 4.632, 23.641], [2.993, 1.833, 18.002], [4.756, 4.593, 16.306], [1.557, 5.095, 15.835], [3.494, 3.078, 19.561], [8.451, 7.122, 21.878], [10.204, 0.754, 22.163], [6.702, 2.191, 23.692], [1.453, 8.589, 23.267], [6.702, 0.756, 22.164], [3.205, 7.439, 23.699], [10.202, 9.883, 23.638], [8.454, 1.873, 21.876], [3.144, 8.461, 19.704], [3.167, 0.497, 19.952], [1.455, 3.338, 23.269], [1.453, 4.594, 21.688], [1.584, 4.232, 19.525], [3.545, 7.038, 14.082], [6.705, 8.65, 19.464], [2.318, 0.819, 10.958], [1.311, 9.641, 15.938], [2.124, 3.6, 14.647], [3.193, 1.308, 15.832], [3.23, 9.02, 15.035], [6.665, 7.291, 17.822], [7.88, 2.413, 16.172], [6.215, 5.16, 13.19], [1.291, 8.222, 17.739], [8.761, 2.922, 18.584], [7.654, 3.01, 13.466], [4.904, 10.148, 15.888], [1.86, 0.128, 17.795], [9.083, 7.34, 10.842], [4.994, 5.828, 18.009], [8.108, 9.857, 13.648]]}, "structure_after_r2SCAN": {"cell_angstrom": [10.5, 10.5, 29.0], "elements": "O O Si O O O O O O Si Si O Si Si Si O O O Si O O O Si O O O Si Si O O Si O O O Si O Si O O Si O O O O O Si O Si O Si Si O O Si Si Si O O O O O Si O O O O Si Si O O O O Hf Hf O Hf O O Hf O Hf O O Hf Hf O Hf O Hf O O O O O O Hf O O O O O Hf O Hf O O Hf Hf O O Hf O O O O O O O O O Hf O O O O Hf O O Hf Hf Hf O O Hf O Hf Hf O O O O O Hf O Gd Gd O O Gd O O O Gd O Gd O O O Gd O Mg O Mg", "tags": "1000010001111101010001000001111010010001110111011001110010010001001010101112121211112221212222111111221111212121222121221211221211112222222211221111111111111111111", "positions_angstrom": [[5.995, 10.101, 11.962], [2.27, 1.735, 8.492], [4.449, 5.534, 6.294], [8.019, 7.15, 5.301], [8.524, 3.012, 6.526], [0.596, 4.614, 10.546], [5.318, 6.712, 5.553], [0.569, 9.319, 8.742], [6.514, 10.289, 7.792], [3.136, 0.807, 9.518], [3.747, 4.73, 11.221], [5.961, 8.509, 9.915], [1.857, 2.393, 14.598], [2.821, 1.872, 11.997], [6.81, 8.898, 8.609], [8.692, 8.722, 17.201], [5.598, 1.404, 5.929], [8.367, 8.964, 9.258], [6.651, 0.181, 6.194], [6.735, 7.722, 7.499], [9.37, 0.597, 7.945], [5.194, 7.597, 12.354], [8.494, 4.187, 7.638], [1.124, 5.967, 8.417], [9.398, 8.479, 6.992], [2.342, 7.92, 7.27], [1.857, 1.486, 6.904], [9.568, 4.194, 10.232], [4.693, 1.04, 9.964], [4.248, 5.22, 12.675], [8.258, 9.87, 16.113], [7.057, 4.287, 8.339], [8.588, 5.447, 10.581], [2.818, 5.676, 6.2], [5.484, 4.293, 8.684], [0.507, 1.759, 15.297], [4.62, 2.615, 6.426], [8.17, 0.663, 5.757], [8.886, 5.684, 7.222], [6.195, 8.531, 11.538], [5.986, 6.274, 15.05], [6.726, 2.04, 11.251], [1.88, 10.378, 6.672], [5.082, 4.481, 10.259], [2.806, 5.907, 10.598], [1.243, 6.017, 10.064], [4.791, 5.529, 7.889], [6.861, 2.652, 14.537], [7.699, 8.144, 12.066], [1.972, 9.331, 7.905], [1.638, 6.504, 6.95], [8.711, 0.725, 12.443], [1.826, 1.572, 13.201], [8.195, 2.138, 12.03], [9.27, 1.555, 6.622], [6.573, 7.714, 5.879], [0.508, 7.274, 10.7], [0.367, 1.914, 6.345], [4.869, 4.063, 5.694], [9.326, 9.923, 14.93], [4.868, 2.918, 8.028], [9.285, 6.987, 6.34], [3.149, 9.836, 8.897], [9.245, 2.908, 11.123], [9.59, 3.572, 8.666], [6.321, 9.27, 5.407], [5.473, 1.06, 11.396], [9.541, 9.507, 8.248], [2.936, 3.335, 11.326], [3.066, 2.214, 6.107], [4.339, 1.487, 12.49], [0.346, 6.641, 5.949], [4.792, 9.972, 18.889], [8.414, 9.994, 19.064], [0.992, 6.97, 14.242], [3.086, 1.094, 21.581], [6.418, 1.115, 14.359], [8.336, 10.186, 21.102], [4.853, 4.758, 19.036], [6.585, 7.781, 23.116], [10.059, 7.289, 17.926], [6.843, 9.346, 15.5], [10.138, 4.484, 15.945], [6.751, 2.274, 17.881], [10.086, 6.342, 21.592], [3.082, 4.968, 23.066], [8.34, 3.677, 22.689], [8.367, 6.191, 17.494], [4.838, 8.929, 22.686], [6.524, 6.119, 19.474], [1.338, 7.458, 21.3], [4.835, 2.213, 21.296], [4.837, 7.46, 21.298], [3.084, 10.218, 23.049], [8.218, 0.629, 17.19], [8.137, 4.948, 19.076], [5.301, 3.599, 17.211], [0.961, 2.727, 17.828], [2.797, 4.2, 16.657], [10.016, 5.889, 19.444], [10.085, 7.78, 23.115], [3.086, 6.341, 21.592], [1.24, 6.214, 17.375], [9.811, 2.76, 16.639], [6.728, 0.902, 19.431], [10.092, 0.678, 19.392], [6.585, 6.344, 21.589], [3.065, 7.373, 17.654], [10.09, 2.528, 23.109], [5.628, 3.719, 14.445], [8.336, 8.932, 22.687], [6.522, 3.603, 19.353], [8.341, 4.936, 21.109], [1.34, 2.212, 21.29], [1.332, 10.184, 21.102], [10.047, 8.653, 19.346], [6.588, 10.224, 23.058], [3.152, 6.128, 19.362], [4.842, 10.185, 21.103], [10.091, 4.97, 23.067], [1.341, 10.017, 18.952], [3.086, 2.524, 23.116], [4.956, 0.99, 17.458], [3.23, 6.463, 15.463], [4.832, 4.934, 21.11], [4.836, 3.677, 22.691], [4.497, 8.808, 17.074], [6.587, 4.971, 23.06], [2.966, 2.15, 17.586], [4.567, 4.866, 15.794], [1.34, 5.43, 15.418], [3.368, 3.416, 19.138], [8.335, 7.461, 21.298], [10.088, 1.093, 21.582], [6.586, 2.53, 23.112], [1.336, 8.928, 22.687], [6.586, 1.095, 21.584], [3.089, 7.778, 23.118], [10.086, 10.222, 23.057], [8.338, 2.212, 21.296], [3.047, 8.777, 19.116], [3.053, 0.822, 19.413], [1.339, 3.677, 22.688], [1.336, 4.933, 21.107], [1.464, 4.578, 18.926], [2.99, 7.362, 13.394], [6.57, 8.972, 18.797], [2.307, 0.822, 10.892], [1.131, 9.906, 15.374], [1.883, 3.947, 14.2], [3.154, 1.83, 15.441], [3.041, 9.337, 14.376], [6.534, 7.486, 17.007], [7.694, 2.795, 15.933], [6.376, 5.614, 13.102], [1.12, 8.601, 17.248], [8.673, 3.2, 18.249], [7.806, 3.194, 13.284], [4.688, 10.513, 15.367], [1.942, 0.389, 17.218], [9.104, 7.307, 10.887], [4.781, 6.117, 17.459], [7.837, 9.933, 13.449]]}, "run_times": ["melt and quench of 2 cells with the learned potential PET-MAD, 64 runs (163 atoms): 2,871 to 4,697 s each on 4 vCPUs (AMD EPYC).", "r²SCAN relaxation in VASP, 126 runs (163 atoms): 988 to 4,144 s each on 16 vCPUs (AMD EPYC, Intel Xeon).", "HSE06 single point in VASP, 4 runs (163 atoms): 1,244 to 1,640 s each on 16 vCPUs (AMD EPYC, Intel Xeon)."]}